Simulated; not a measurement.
{"formula": "Mg2Pd3In3", "space_group": "P6_3/mcm", "property": "orbital make-up of the electronic states", "method": {"name": "r²SCAN, with Löwdin's projections of the states", "program": "our DFT code", "known_error": "In our tests on 61 crystals, our DFT code and VASP agreed within 0.05 eV on a centre and 1 point on a share nine times in ten, but another choice of orbitals often changes a share by 10 to 60% of itself, and typically moves a centre by 0.1 eV, or by 0.3 for an early metal's d and 0.7 for a metal's p."}, "notes": ["Our DFT code projects the states on free atoms' orbitals, made orthogonal by Löwdin's method, and our own script averages over energy, so counts and shares are approximate.", "A shell's centre is the mean energy of the middle 80% of its filled states, over all its element's atoms, and its marks are the means around their 10% and 90% points. Its count includes its share of the bonds, so a formally empty shell has one too.", "Energies are from the Fermi level, and states are counted down to −12 eV, or −17 for In 5s and In 5p. A shell may have gaps between its marks, so its centre is a mean and needn't be a level. Weight in a distant band can pull a mark far out, and the centre too.", "Densities of states are of both spins, and are converged to about 5%, except beside narrow peaks and in dips. Those at the Fermi level are averaged over about 0.1 eV, so beside a steep edge they take in its tail.", "The rest of the states lies in shells that aren't named, such as most elements' outer s, or in no orbital, as between the atoms. Most metals' empty p shells aren't projected on, so their neighbours' counts and shares take in part of that weight.", "These states are calculated without spin–orbit coupling, which would split In 5p."], "values": {"filled_shells": {"Pd 4d": {"electrons_per_atom": 9.5, "centre_eV": -3.4, "lower_mark_eV": -4.6, "upper_mark_eV": -2.2}, "In 5s": {"electrons_per_atom": 1.2, "centre_eV": -5.73, "lower_mark_eV": -8.3, "upper_mark_eV": -1.3}, "In 5p": {"electrons_per_atom": 2.3, "centre_eV": -3.18, "lower_mark_eV": -6.8, "upper_mark_eV": -0.6}}, "states_at_the_fermi_level_per_eV_per_atom": 0.22, "mean_states_per_eV_per_atom_in_ranges_from_the_fermi_level": {"−1.5 to 0 eV": 0.36, "−0.3 to 0 eV": 0.22, "0 to 0.3 eV": 0.23, "0 to 1.5 eV": 0.26}, "shares_at_the_fermi_level_percent": {"In 5p": 47, "Pd 4d": 18, "In 5s": 8, "the rest": 26}, "states_at_the_fermi_level_per_eV_per_atom_of_its_element": {"Pd 4d": 0.11, "In 5s": 0.047, "In 5p": 0.27}}, "structure": {"cell": {"a": 7.765, "c": 5.681}, "sites": [["Mg", "4d", "1/3", "2/3", 0], ["Pd", "6g", 0.3978, 0, 0.25], ["In", "6g", 0.7499, 0, 0.25]], "relaxed_in": "r²SCAN", "starting_structure": "a calculated one from the Alexandria database"}, "ground_state": {"method": "r²SCAN", "program": "our DFT code", "energy_above_hull_meV_per_atom": 40, "magnetic_order": "none"}, "notes_on_the_results": {"notes": ["Within 1.5 eV of the Fermi level the density of states, per eV and atom and averaged over about 0.1 eV, is highest (0.46) at −0.60 eV. Within 1.5 eV of the Fermi level it is lowest (0.22) at the Fermi level."]}, "run_times": {"this_property": ["Our DFT code, r²SCAN single point with density of states (16 atoms, 6×6×6 k-mesh, 1,200-point k-mesh for the density of states): 45 s on 16 vCPUs (Intel Xeon)."]}}